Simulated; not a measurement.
{"material": "La(111) on Ta₂C(01−11) (anti-CdI₂ structure)", "family": "metal films on conducting carbides and nitrides", "design": {"metal": "La(111)", "substrate": "Ta2C(01-11)"}, "interface": "La(111) on Ta₂C(01−11) (anti-CdI₂ structure)", "metal_structure": "fcc", "model": "A clean film on a clean face, at 0 K. It is strained to a common cell with at least six of its atoms to a layer, and never to a smaller one or a multiple of that, even where the two lattices match, so it usually meets the face at many different sites. The work of adhesion is the work to part them, or twice the metal's surface energy if that is less. The contact angle follows from it by the Young–Dupré equation.", "method": "r²SCAN+rVV10 with PAW at 450 eV, in the DFT code. The learned potential PET-MAD searched for the face's reconstruction and the film's placing, and DFT relaxed the lowest that it found, with the ceramic's lower half held and the film's outer layers rigid. There is no dipole correction. Each material's crystal and surface energy, and an insulator's band edges, were calculated once beforehand, and aren't among this design's timed runs.", "check_against_measurements": {"summary": "The work of adhesion was compared with published wetting, mostly read at second hand (Samsonov 1980, Xiao 1996, Nicholas 1998, Frage 2002, and others). Nearly all is of liquid drops, whose works were divided by 0.78, the median ratio of the liquids' measured tensions to the calculated surface energies. Only six pairs on these crystals were scored, too few for a verdict. Changes between Ag, Cu, Co and Ni on TiN were 0.89 J/m² off, against 1.68 for predicting none. The one change of substrate was 2.7 J/m² off, against a single doubtful angle for Co on ZrN, so the least change is supported only for a change of metal. On TiN and TiC, Ag, Cu, Co and Sn came out 0.5 to 1.2 J/m² too high. Pairs that reacted in the laboratory or were disputed were left out, though some are allowed here, such as Co on TiC. The angle was not scored, and the height is unchecked. Those six are all on the rock salt structure. Two that were found later, Cu on Mo₂C and Ag on Ti₂SnC, were missed by 0.1 and 0.2 J/m². The second was calculated to wet fully, so its value is just twice silver's surface energy. The other structures are unchecked, as are films of Sb, Bi and compounds.", "properties": {"work of adhesion": {"bar": "missed, with an error in a change of 1.30 J/m² where at most 0.45 was allowed, on 4 independent changes where 8 were needed", "least_change_taken_as_resolved": "1.5 J/m²"}}}, "work_of_adhesion_J_per_m2": 1.7, "work_to_part_J_per_m2": 2.71, "work_to_part_before_sides_relax_J_per_m2": 2.98, "work_to_part_by_PET_MAD_J_per_m2": 2.48, "given_back_as_sides_relax_J_per_m2": {"film": 0.21, "ceramic": 0.07}, "contact_angle_degrees": 0, "metal_surface_energy_J_per_m2": 0.85, "ceramic_surface_energy_mean_of_both_faces_J_per_m2": 3.0, "first_layer_above_highest_ceramic_atom_angstrom": 2.57, "first_layer_to_nearest_ceramic_atom": {"La–Ta": {"least_angstrom": 3.07, "mean_angstrom": 3.09, "film_atoms": 6, "film_atoms_near_the_least": 6, "near_means_within_angstrom": 0.35}, "La–C": {"least_angstrom": 2.68, "mean_angstrom": 3.11, "film_atoms": 6, "film_atoms_near_the_least": 4, "near_means_within_angstrom": 0.35}}, "in_the_top_angstrom_of_a_cell_of_the_bare_face": "1 C and 2 Ta", "area_angstrom2": 69.7, "film_principal_strains": [0.0125, -0.0313], "angle_as_laid_between_film_shortest_in_plane_bond_and_face_shortest_repeat_degrees": 31.1, "k_mesh": [4, 2, 1], "crystals": ["Ta₂C is indexed in P-3m1, with a = 3.103 Å, c = 4.933 Å, as DFT relaxed it. It started from the Crystallography Open Database's entry 8101059, which PET-MAD relaxed first."], "structure_relaxed_by_PET_MAD": {"cell_angstrom": [[-6.206, 0.0, 0.0], [0.0, -11.234, 0.0], [0.0, 0.0, 30.15]], "elements": ["Ta", "Ta", "Ta", "Ta", "C", "C", "C", "C", "Ta", "Ta", "Ta", "Ta", "Ta", "Ta", "Ta", "Ta", "C", "C", "C", "C", "Ta", "Ta", "Ta", "Ta", "Ta", "Ta", "Ta", "Ta", "C", "C", "C", "C", "Ta", "Ta", "Ta", "Ta", "Ta", "Ta", "Ta", "Ta", "C", "C", "C", "C", "Ta", "Ta", "Ta", "Ta", "La", "La", "La", "La", "La", "La", "La", "La", "La", "La", "La", "La", "La", "La", "La", "La", "La", "La", "La", "La", "La", "La", "La", "La"], "positions_angstrom": [[-3.102, -4.563, 5.564], [-6.205, -4.563, 5.564], [-1.551, -10.181, 5.564], [-4.654, -10.181, 5.564], [-4.654, -3.072, 5.5], [-1.551, -3.072, 5.5], [-3.103, -8.689, 5.5], [-6.205, -8.689, 5.5], [-3.103, -1.592, 5.847], [-6.206, -1.592, 5.847], [-1.551, -7.21, 5.847], [-4.654, -7.21, 5.847], [-4.654, -3.292, 7.819], [-1.552, -3.292, 7.819], [-3.103, -8.91, 7.819], [-0.0, -8.91, 7.819], [-3.103, -1.761, 7.987], [-0.0, -1.761, 7.987], [-1.551, -7.378, 7.987], [-4.654, -7.378, 7.987], [-4.654, -0.232, 8.174], [-1.551, -0.232, 8.174], [-3.103, -5.849, 8.174], [0.0, -5.849, 8.174], [-3.093, -2.0, 10.171], [0.006, -2.003, 10.19], [-1.562, -7.624, 10.19], [-4.668, -7.62, 10.169], [-4.641, -0.47, 10.396], [-1.542, -0.469, 10.386], [-3.121, -6.089, 10.392], [-0.014, -6.089, 10.387], [-4.677, -4.566, 10.509], [-1.569, -4.58, 10.51], [-3.088, -10.181, 10.511], [-6.196, -10.195, 10.51], [-4.602, -0.632, 12.538], [-1.542, -0.619, 12.549], [-3.164, -6.252, 12.528], [-6.225, -6.243, 12.546], [-4.705, -4.715, 12.743], [-1.586, -4.743, 12.745], [-3.061, -10.327, 12.744], [0.026, -10.358, 12.742], [-3.131, -3.276, 12.791], [-0.06, -3.232, 12.834], [-1.495, -8.851, 12.848], [-4.633, -8.891, 12.797], [-9.076, -10.081, 15.45], [-5.4, -7.72, 15.632], [-8.465, -13.321, 15.618], [-6.005, -11.238, 15.332], [-8.036, -16.896, 15.322], [-4.962, -15.608, 15.429], [-4.599, -9.294, 18.821], [-7.983, -7.72, 18.458], [-4.806, -13.135, 18.425], [-7.564, -11.347, 18.786], [-4.781, -16.918, 18.56], [-7.863, -14.946, 18.511], [-7.237, -9.552, 21.63], [-4.134, -7.679, 21.63], [-7.237, -13.296, 21.63], [-4.134, -11.424, 21.63], [-7.237, -17.041, 21.63], [-4.134, -15.169, 21.63], [-9.305, -9.552, 24.65], [-6.203, -7.679, 24.65], [-9.305, -13.296, 24.65], [-6.203, -11.424, 24.65], [-9.305, -17.041, 24.65], [-6.203, -15.169, 24.65]]}, "structure_relaxed_by_DFT": {"cell_angstrom": [[-6.206, 0.0, 0.0], [0.0, -11.234, 0.0], [0.0, 0.0, 30.15]], "elements": ["Ta", "Ta", "Ta", "Ta", "C", "C", "C", "C", "Ta", "Ta", "Ta", "Ta", "Ta", "Ta", "Ta", "Ta", "C", "C", "C", "C", "Ta", "Ta", "Ta", "Ta", "Ta", "Ta", "Ta", "Ta", "C", "C", "C", "C", "Ta", "Ta", "Ta", "Ta", "Ta", "Ta", "Ta", "Ta", "C", "C", "C", "C", "Ta", "Ta", "Ta", "Ta", "La", "La", "La", "La", "La", "La", "La", "La", "La", "La", "La", "La", "La", "La", "La", "La", "La", "La", "La", "La", "La", "La", "La", "La"], "positions_angstrom": [[-3.102, -4.563, 5.564], [-6.205, -4.563, 5.564], [-1.551, -10.181, 5.564], [-4.654, -10.181, 5.564], [-4.654, -3.072, 5.5], [-1.551, -3.072, 5.5], [-3.103, -8.689, 5.5], [-6.205, -8.689, 5.5], [-3.103, -1.592, 5.847], [-6.206, -1.592, 5.847], [-1.551, -7.21, 5.847], [-4.654, -7.21, 5.847], [-4.654, -3.292, 7.819], [-1.552, -3.292, 7.819], [-3.103, -8.91, 7.819], [-0.0, -8.91, 7.819], [-3.103, -1.761, 7.987], [0.0, -1.761, 7.987], [-1.551, -7.378, 7.987], [-4.654, -7.378, 7.987], [-4.654, -0.232, 8.174], [-1.551, -0.232, 8.174], [-3.103, -5.849, 8.174], [0.0, -5.849, 8.174], [-3.095, -2.001, 10.161], [0.003, -1.999, 10.164], [-1.557, -7.62, 10.167], [-4.665, -7.619, 10.16], [-4.642, -0.458, 10.347], [-1.542, -0.46, 10.352], [-3.12, -6.077, 10.342], [-0.015, -6.08, 10.351], [-4.682, -4.552, 10.51], [-1.57, -4.559, 10.5], [-3.081, -10.167, 10.514], [-6.192, -10.174, 10.506], [-4.605, -0.625, 12.482], [-1.531, -0.624, 12.515], [-3.16, -6.242, 12.474], [-6.239, -6.244, 12.511], [-4.713, -4.725, 12.739], [-1.592, -4.749, 12.753], [-3.059, -10.341, 12.74], [0.033, -10.367, 12.752], [-3.142, -3.248, 12.786], [-0.061, -3.214, 12.815], [-1.501, -8.834, 12.839], [-4.628, -8.863, 12.796], [-8.957, -10.077, 15.408], [-5.466, -7.788, 15.55], [-8.475, -13.392, 15.523], [-5.871, -11.417, 15.305], [-8.177, -17.047, 15.292], [-5.064, -15.66, 15.382], [-4.989, -9.308, 18.588], [-8.031, -7.556, 18.59], [-4.957, -13.023, 18.617], [-8.043, -11.203, 18.649], [-4.968, -16.884, 18.59], [-8.036, -14.895, 18.512], [-6.976, -9.494, 21.571], [-3.873, -7.621, 21.571], [-6.976, -13.239, 21.571], [-3.873, -11.366, 21.571], [-6.976, -16.983, 21.571], [-3.873, -15.111, 21.571], [-9.044, -9.494, 24.59], [-5.941, -7.621, 24.59], [-9.044, -13.239, 24.59], [-5.941, -11.366, 24.59], [-9.044, -16.983, 24.59], [-5.941, -15.111, 24.59]]}, "work_of_adhesion_is_capped": "The calculated work to part is larger than the metal's own work of cohesion, so the work of adhesion is the latter. The work to part is the interface's, and a margin of under about 0.1 J/m² doesn't settle which would break first.", "run_times": ["search of a film's placings with PET-MAD (72 atoms): 70 s on 16 vCPUs (AMD EPYC).", "r²SCAN+rVV10 relaxation of a slab, 5 runs (24 to 72 atoms): 41 to 274 s each on 16 vCPUs (AMD EPYC, Intel Xeon)."]}